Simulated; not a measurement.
{"formula": "ScHfAl6", "space_group": "P4/mmm", "property": "relaxed structure and formation energy", "method": {"name": "r²SCAN", "program": "dft", "known_error": "On alloys and other crystals with few anions or none in our tests, it missed measured formation enthalpies by 0.05 eV per atom and volumes by 1.5% on average. Its competing phases and elements may have used any of our builds. Put on one zero, their energies agreed within 0.13 meV per atom in nine of ten, but about one magnetic run in fifty ended in another state."}, "notes": ["A learned potential took the relaxation's first steps, and DFT finished it. No distortion of lower symmetry was looked for, except any that an order of spins or orbitals brings, so the crystal may be unstable against one.", "The values with spin–orbit coupling rest on a further run, with no atom moved. All the others leave it out.", "The hull is built from a list of measured and predicted phases of these elements, in the same method. Most of those were relaxed by a learned potential and then loosely by DFT, which in a few left the potential's cell as it was.", "In our tests the cohesive energies of 22 transition metals missed by 0.4 eV per atom on average, and a compound carries its elements' errors in proportion.", "The states at the Fermi level are averaged over about 0.1 eV.", "A label such as Al1 counts that element's sites, in the structure's order.", "The formation energy is relative to hcp Sc (ferromagnetic in r²SCAN, unlike the real metal; the moments lower that metal by about 40 meV per Sc atom), hcp Hf and fcc Al.", "Our list of phases has no other structure of this formula, so none was compared."], "structure": {"cell": {"a": 4.071, "c": 8.151}, "sites": [["Sc", "1a", 0, 0, 0], ["Hf", "1b", 0, 0, 0.5], ["Al", "1c", 0.5, 0.5, 0], ["Al", "1d", 0.5, 0.5, 0.5], ["Al", "4i", 0, 0.5, 0.2501]], "relaxed_in": "r²SCAN", "before_relaxation": {"source": "a calculated one from the Alexandria database", "space_group": "P4/mmm", "cell": {"a": 4.096, "c": 8.196}, "sites": [["Sc", "1a", 0, 0, 0], ["Hf", "1b", 0, 0, 0.5], ["Al", "1c", 0.5, 0.5, 0], ["Al", "1d", 0.5, 0.5, 0.5], ["Al", "4i", 0, 0.5, 0.2504]]}}, "values": {"formation_energy_eV_per_atom": -0.454, "energy_above_hull_meV_per_atom": 6, "cohesive_energy_eV_per_atom": 4.45, "band_gap_eV": 0.0, "states_at_fermi_level_per_eV_per_atom": 0.28, "unenhanced_sommerfeld_coefficient_mJ_per_K2_per_mol_of_atoms": 0.67, "density_g_per_cm3": 4.74, "volume_Å3_per_atom": 16.89, "magnetic_order": "none", "formation_energy_with_spin_orbit_eV_per_atom": -0.453, "band_gap_with_spin_orbit_eV": 0.0, "states_at_fermi_level_with_spin_orbit_per_eV_per_atom": 0.28, "dimensions_of_bonding": 3, "is_polar": false, "nearest_neighbours_Å": {"Al–Al": 2.88, "Hf–Al": 2.88, "Sc–Al": 2.88}, "neighbours": {"Sc": "12 Al at 2.88 Å [cuboctahedron]", "Hf": "12 Al at 2.88 Å [cuboctahedron]", "Al1": "4 Sc at 2.88 Å and 8 Al at 2.88 Å [cuboctahedron]", "Al2": "4 Hf at 2.88 Å and 8 Al at 2.88 Å [cuboctahedron]", "Al3": "8 Al at 2.88 Å, 2 Hf at 2.88 Å and 2 Sc at 2.88 Å [cuboctahedron]"}, "lowest_mixture_of_other_formulas": [{"formula": "HfAl3", "space_group": "I4/mmm", "share_of_atoms": 0.5, "formation_energy_eV_per_atom": -0.439, "structure_is_from": "the Materials Project"}, {"formula": "ScAl3", "space_group": "Pm-3m", "share_of_atoms": 0.5, "formation_energy_eV_per_atom": -0.481, "structure_is_from": "the Materials Project"}], "energy_above_that_mixture_meV_per_atom": 6}, "notes_on_the_results": {"notes": ["The relaxed crystal is itself among the listed phases, one from Alexandria.", "No lower state came from starting with parallel or opposed spins."]}, "run_times": {"relaxation_and_ground_state": ["The learned potential PET-MAD, first guess at the structure, which DFT may not use (8 atoms): 23 s on 4 vCPUs (AMD EPYC).", "r²SCAN single point, 10 runs: from 7 s (8 atoms, 216 k-points, light settings) to 19 s (16 atoms, 147 k-points, spin-polarised, light settings) on 4 vCPUs (AMD EPYC), summing to 1.9 min.", "r²SCAN single point (16 atoms, 144 k-points, spin-polarised, light settings): 7 s on 16 vCPUs (AMD EPYC).", "r²SCAN relaxation (8 atoms, 294 k-points, 5 steps): 13 s on 4 vCPUs (AMD EPYC).", "r²SCAN relaxation (8 atoms, 648 k-points, 4 steps): 8 s on 16 vCPUs (AMD EPYC).", "r²SCAN single point with band energies (8 atoms, 384 k-points, bands at 160 k-points): 13 s on 4 vCPUs (AMD EPYC).", "r²SCAN single point with density of states (8 atoms, 128 k-points, 1,024-point k-mesh for the density of states): 11 s on 4 vCPUs (AMD EPYC).", "r²SCAN+SOC single point with density of states (8 atoms, 128 k-points, 1,024-point k-mesh for the density of states): 12 s on 16 vCPUs (AMD EPYC).", "Together these used 19 vCPU-minutes."]}}